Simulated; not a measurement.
{"formula": "K2PtCl3F", "space_group": "Amm2", "property": "relaxed structure and formation energy", "method": {"name": "r²SCAN+rVV10", "program": "dft"}, "notes": ["A learned potential took the relaxation's first steps, and DFT finished it. No distortion of lower symmetry was looked for, except any that an order of spins or orbitals brings, so the crystal may be unstable against one.", "The values with spin–orbit coupling rest on a further run, with no atom moved. All the others leave it out.", "The hull is built from a list of measured and predicted phases of these elements, in the same method. Most of those were relaxed by a learned potential and then loosely by DFT, which in a few left the potential's cell as it was.", "In our tests the cohesive energies of 22 transition metals missed by 0.4 eV per atom on average, and a compound carries its elements' errors in proportion.", "A label such as Cl1 counts that element's sites, in the structure's order.", "The formation energy is relative to bcc K, fcc Pt, Cl₂ molecules and F₂ molecules.", "Our list of phases has no other structure of this formula, so none was compared.", "In our tests on compounds of Rh, Ir, Pd, Pt or Au with oxygen or a halogen, the gap in r²SCAN+rVV10 was typically 30 to 50% narrower than HSE06's, which may itself be too wide.", "With spin–orbit coupling a gap in r²SCAN+rVV10 is usually too narrow, so it needn't be nearer the real one than the gap without."], "structure": {"cell": {"a": 3.859, "b": 8.702, "c": 10.163}, "sites": [["K", "4d", 0, 0.2164, 0], ["Pt", "2b", 0.5, 0, 0.2487], ["Cl", "2b", 0.5, 0, 0.4712], ["Cl", "4e", 0.5, 0.2347, 0.7469], ["F", "2b", 0.5, 0, 0.0474]], "relaxed_in": "r²SCAN+rVV10", "before_relaxation": {"source": "a calculated one, made by putting other elements into a structure from the Materials Project or the Crystallography Open Database and relaxing it with the learned potential PET-OMat", "space_group": "Amm2", "cell": {"a": 4.087, "b": 9.095, "c": 10.288}, "sites": [["K", "4d", 0, 0.2208, 0], ["Pt", "2b", 0.5, 0, 0.2463], ["Cl", "2b", 0.5, 0, 0.4678], ["Cl", "4e", 0.5, 0.2451, 0.7452], ["F", "2b", 0.5, 0, 0.0457]]}}, "values": {"formation_energy_eV_per_atom": -1.791, "energy_above_hull_meV_per_atom": 34, "cohesive_energy_eV_per_atom": 3.62, "band_gap_eV": 1.98, "gap_is_direct": false, "least_direct_gap_eV": 2.08, "density_g_per_cm3": 3.88, "volume_Å3_per_atom": 24.37, "magnetic_order": "none", "formation_energy_with_spin_orbit_eV_per_atom": -1.785, "band_gap_with_spin_orbit_eV": 1.8, "least_direct_gap_with_spin_orbit_eV": 1.88, "dimensions_of_bonding": 3, "is_polar": true, "nearest_neighbours_Å": {"Pt–F": 2.05, "Pt–Cl": 2.26, "K–F": 2.74}, "neighbours": {"K": "2 F at 2.74 Å (90° apart) and 6 Cl (2 at 3.15, 2 at 3.19 and 2 at 3.22 Å) [distorted KF₂Cl₆ cube]", "Pt": "1 F at 2.05 Å and 3 Cl (1 at 2.26 and 2 at 2.31 Å) [PtFCl₃ square]", "Cl1": "1 Pt at 2.26 Å and 4 K at 3.15 Å", "Cl2": "1 Pt at 2.31 Å and 4 K (2 at 3.19 and 2 at 3.22 Å)", "F": "1 Pt at 2.05 Å and 4 K at 2.74 Å"}, "shortest_distances_of_other_pairs_Å": {"K–Pt": 3.7, "K–K": 3.77, "Pt–Pt": 3.86}, "lowest_mixture_of_other_formulas": [{"formula": "K2PtCl6", "space_group": "Fm-3m", "share_of_atoms": 0.643, "formation_energy_eV_per_atom": -1.519, "structure_is_from": "the Materials Project"}, {"formula": "KF", "space_group": "Fm-3m", "share_of_atoms": 0.286, "formation_energy_eV_per_atom": -2.967, "structure_is_from": "the Materials Project"}, {"formula": "Pt", "share_of_atoms": 0.071}], "energy_above_that_mixture_meV_per_atom": 34}, "notes_on_the_results": {"notes": ["No moments survive from a start with parallel spins.", "The band gap is indirect, from the zone-boundary point k = (0.5, 0.5, 0.5) to the zone-boundary point k = (0, 0, 1). The least direct gap lies at the zone-boundary point k = (0, 0, 1). Here k is in the reciprocal axes of the conventional cell."], "on_the_method": {"known_error": "On compounds with a large volume per atom in our tests, it missed measured formation enthalpies by 0.06 eV per atom and volumes by 1.7% on average. Its competing phases and elements may have used any of our builds. Put on one zero, their energies agreed within 0.13 meV per atom in nine of ten, but about one magnetic run in fifty ended in another state."}}, "run_times": {"relaxation_and_ground_state": ["r²SCAN+rVV10 single point, 3 runs (7 atoms): from 6 s (45 k-points) to 17 s (240 k-points) on 4 vCPUs, summing to 35 s.", "r²SCAN+rVV10 relaxation (7 atoms, 54 k-points, 6 steps): 9 s on 4 vCPUs (AMD EPYC).", "r²SCAN+rVV10 single point with band energies, 2 runs (7 atoms, 54 k-points): 10 s (bands at 73 k-points) and 10 s (bands at 16 k-points) on 4 vCPUs.", "r²SCAN+rVV10+SOC single point with band energies, 2 runs (7 atoms, 45 k-points): 8 s (bands at 12 k-points) and 14 s (with a search for the band edges over many further k-points) on 16 vCPUs (Intel Xeon).", "Together these used 10 vCPU-minutes."]}}